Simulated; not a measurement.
{"formula": "Ca4Sb2O", "space_group": "I4/mmm", "property": "lattice thermal conductivity", "of": {"temperature_K": 600}, "method": {"name": "the phonons' Boltzmann equation with three-phonon, four-phonon and isotope scattering, and wave-like tunnelling between branches, on forces from r²SCAN+rVV10", "program": "The DFT code, phono3py 4.13 and FourPhonon 1.3, with our own scripts for the force constants", "known_error": "In our tests near 300 K, some in PBEsol, crystals that were too anharmonic for this method or had imaginary modes came out at 0.3 to 4 times the measured value."}, "notes": ["An element's sites are numbered in the order in which the structure lists them.", "Wavevectors q are in the reciprocal axes of the conventional cell.", "The values leave out spin–orbit coupling.", "The remaining notes are on the crystal's structure and ground state.", "The gap in r²SCAN+rVV10 is typically 20 to 30% too narrow, by our tests.", "With spin–orbit coupling a gap in r²SCAN+rVV10 is usually too narrow, so it needn't be nearer the real one than the gap without."], "caution": "Some of these results are doubtful; see the notes after them.", "structure": {"cell": {"a": 4.667, "c": 16.214}, "sites": [["Ca", "4c", 0, 0.5, 0], ["Ca", "4e", 0, 0, 0.1651], ["Sb", "4e", 0, 0, 0.3607], ["O", "2a", 0, 0, 0]], "relaxed_in": "r²SCAN+rVV10", "starting_structure": "a calculated one from the Open Quantum Materials Database"}, "values": {"conductivity_W_per_m_K": null}, "ground_state": {"method": "r²SCAN+rVV10", "program": "dft", "energy_above_hull_meV_per_atom": 0, "magnetic_order": "none"}, "notes_on_the_results": {"notes": ["The conductivity isn't settled, since at 600 K the calculated widths of its phonons are on average 36.9% of their frequencies, counting none as over 100%, and we trust this perturbation theory only up to 8%. Without four-phonon scattering, whose calculated rates are unsure once they are so high, the mean width would be 12.0%. The fitted force constants give no imaginary phonon.", "The solution itself came to 0.86 W/(m K), as a mean over directions. That and the figures below may be far off, and count as no values. In our tests, crystals that were too anharmonic mostly came out at 0.4 to 0.9 times their measured conductivities, but CuI at 4 times. The force constants were fitted to the forces in 98 randomly displaced supercells, with Born charges found by perturbation theory with r²SCAN.", "By direction, the solution came to 0.96 W/(m K) in the plane of a and b, and 0.67 along c.", "The heat capacity is 1.61 MJ/(m³ K). In displacements as large as classical thermal motion's, the cubic forces are 21% of the harmonic ones. The strongest bonds set that figure, which says little of a loosely held atom. Over all the modes, most of which carry little heat, the phonons' widths are on average 36.9% of their frequencies, and would be 12.0% without four-phonon scattering. Four-phonon collisions make 33% of the scattering of those that carry the heat.", "Half of the heat is carried by phonons below 55 cm⁻¹, and nine tenths below 265, in a spectrum that reaches 430. Half is carried by free paths of over 6.7 nm, in modes that hold 0.56% of the heat capacity. Half is carried by phonons that are faster than 2.7 km/s, and half by those that live longer than 3.0 ps. These medians follow whichever modes still carry the heat, so more scattering can raise them.", "By frequency, in steps of 50 cm⁻¹ from zero, the shares of the heat are 49, 21, 4, 7, 8, 4 and 3%, with 4% above 350. By branch, counted from the lowest at each wavevector, the first 6 carry 15, 36, 11, 5, 3 and 0%, and the other 15 together 29%.", "These are the 8 modes with the largest shares of the heat on this mesh of 1,690 wavevectors, each with its number of equivalent wavevectors, its frequency, speed and lifetime, and their joint share: branch 1 at q = (0, 0, 1/5), ×2, 11 cm⁻¹, 2.7 km/s, 180 ps, 7.3%; branch 2 at q = (0, 0, 1/5), ×2, 11 cm⁻¹, 2.7 km/s, 180 ps, 7.3%; branch 2 at q = (1/13, 1/13, 1/5), ×8, 28 cm⁻¹, 3.0 km/s, 18 ps, 4.2%; branch 2 at q = (1/13, 0, 1/5), ×8, 22 cm⁻¹, 3.2 km/s, 15 ps, 4.0%; branch 1 at q = (1/13, 0, 0), ×4, 16 cm⁻¹, 2.9 km/s, 27 ps, 3.9%; branch 3 at q = (1/13, 0, 0), ×4, 29 cm⁻¹, 5.1 km/s, 6.6 ps, 3.0%; branch 2 at q = (1/13, 1/13, 0), ×4, 25 cm⁻¹, 3.1 km/s, 21 ps, 2.9%; branch 2 at q = (1/13, 0, 0), ×4, 19 cm⁻¹, 3.4 km/s, 14 ps, 2.8%. The modes nearest Γ also stand for the longer waves that the mesh misses, so their shares, and those of the lowest frequencies, depend on the mesh. The four-phonon rates are sampled at random, so the lifetime and share of a mode that is scattered mostly that way can be far off.", "It would be 104% higher without four-phonon scattering, the same with one isotope of each element, and the same by relaxation times. The rise without four-phonon scattering is more than those collisions' share suggests, partly since it rests on modes with little other scattering, which are sampled coarsely. Tunnelling between modes gives 23% of it, or 0.20 W/(m K), which is left out of the shares of the heat above. Our own correction for the longest sound waves, which phono3py's mesh samples poorly, gives 9% of the conductivity. In grains of 100 nm, whose walls scatter every phonon, it is 0.70 W/(m K), or 81% as much. That includes 0.20 W/(m K) of tunnelling, which was calculated again with the walls' scattering added to the modes' widths. Of the heat in those grains, tunnelling aside, half is carried below 86 cm⁻¹ and nine tenths below 299, and the lowest three branches carry 51%. With tunnelling, the conductivity within such a grain is 0.85 W/(m K) along a, 0.85 along b and 0.39 along c. Tunnelling isn't calculated again for the mean values without four-phonon scattering and with one isotope of each element, but is held at 0.20 W/(m K).", "By the fitted force constants, the lowest optical mode at Γ is 84 cm⁻¹, moving the atoms mostly perpendicular to c, with 87% of its kinetic energy on Sb and 13% on Ca (13% on Ca2); and the lowest mode of the waves that double the cell, at the zone-boundary point q = (0, 0, 1), is 41 cm⁻¹, moving the atoms mostly perpendicular to c, with 63% of its kinetic energy on Sb and 34% on Ca (20% on Ca1 and 14% on Ca2). A mode can be low because its atoms are heavy, so these shares needn't show which atom is held most loosely.", "At 600 K its phonons are strongly damped. Heat then also shifts their frequencies, which is left out, and can change the value by a third or more.", "A separate calculation of its harmonic spectrum, by frozen waves, found no imaginary mode at its own wavevectors.", "The remaining notes are on the crystal's structure and ground state.", "The crystal's relaxation began in space group I4mm with 7 atoms in the primitive cell, and ended within 0.03 Å of the higher symmetry of space group I4/mmm."]}, "run_times": {"this_property": ["Drawing of randomly displaced supercells: 1 s on 4 vCPUs (Intel Xeon).", "r²SCAN+rVV10 single point, 60 runs: from 5 s (35 atoms, 2×2×2 k-mesh) to 35 s (35 atoms, 3×3×3 k-mesh) on 16 vCPUs, summing to 12 min.", "r²SCAN+rVV10 single point, 42 runs: from 18 s (21 atoms, 12 k-points) to 42 s (28 atoms, 2×2×2 k-mesh) on 4 vCPUs (Intel Xeon), summing to 20 min.", "r²SCAN DFPT permittivity and Born charges with their ground state (7 atoms, 100 k-points, 600-point k-mesh for the density and further k-points of its own for the field's response): 2.3 min on 4 vCPUs (Intel Xeon).", "phono3py and FourPhonon, phonon Boltzmann transport with three-phonon scattering and randomly sampled four-phonon processes, after a fit of force constants to given forces (7 atoms, 1,690 three-phonon q-points): 4.1 min on 16 vCPUs (AMD EPYC).", "Together these used 5.7 vCPU-hours."]}}